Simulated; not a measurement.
{"formula": "Nb6Ru5Cu", "space_group": "Immm", "property": "plasma frequency and Fermi velocity", "method": {"name": "r²SCAN", "program": "The DFT code and BoltzTraP2 26.3.1", "known_error": "In our tests on 28 metals, its plasma frequencies missed the measured ones by 13% in the median and were mostly too high, most of all in the magnets Fe and FeSn, at 1.7 and 2.6 times the measured."}, "notes": ["BoltzTraP2 interpolated the bands from 3526 irreducible k-points. The sums over the Fermi surface are at 300 K, without spin–orbit coupling. The plasma frequency is Drude's, unscreened. All electrons are taken to have one mean free path λ, which isn't calculated. Correlations that make electrons heavier are left out."], "values": {"plasma_frequency_eV": 4.26, "rms_fermi_velocity_1e5_m_per_s": 3.47, "resistivity_times_mean_free_path_1e-16_ohm_m2": 10.7, "lowest_plasma_frequency_eV": 4.0, "highest_plasma_frequency_eV": 4.38, "resistivity_times_mean_free_path_along_best_axis_1e-16_ohm_m2": 9.73, "resistivity_times_mean_free_path_along_worst_axis_1e-16_ohm_m2": 12.8}, "structure": {"cell": {"a": 4.238, "b": 6.959, "c": 12.735}, "sites": [["Nb", "4g", 0, 0.2459, 0], ["Nb", "8l", 0, 0.2537, 0.3338], ["Ru", "2b", 0, 0.5, 0.5], ["Ru", "4i", 0, 0, 0.1719], ["Ru", "4j", 0.5, 0, 0.3421], ["Cu", "2c", 0.5, 0.5, 0]], "relaxed_in": "r²SCAN", "starting_structure": "a calculated one from the Alexandria database"}, "ground_state": {"method": "r²SCAN", "program": "dft", "energy_above_hull_meV_per_atom": 102, "magnetic_order": "none"}, "notes_on_the_results": {"notes": ["The plasma frequency is 4.38 eV along b, 4.38 along a and 4.00 along c, with a root mean square of 4.26. On their own k-mesh, these sums have 0.90 states per eV and atom at the Fermi level.", "The resistivity times λ is 9.73 × 10⁻¹⁶ Ω m² along b, 10.0 along a and 12.8 along c, with a harmonic mean of 10.7."]}, "run_times": {"this_property": ["r²SCAN single point with band energies, 13 runs (12 atoms, 243 k-points): from 12 s (bands at 77 k-points) to 42 s (bands at 881 k-points) on 16 vCPUs, summing to 5.8 min.", "BoltzTraP2, band interpolation and Boltzmann transport, 4 runs (12 atoms): from 5 s (9 bands, 77 irreducible k-points) to 7 s (10 bands, 1,272 irreducible k-points) on 4 vCPUs (AMD EPYC), summing to 22 s.", "BoltzTraP2, band interpolation and Boltzmann transport (12 atoms, 10 bands, 3,526 irreducible k-points): 42 s on 32 vCPUs (Intel Xeon).", "Together these used 1.9 vCPU-hours."]}}